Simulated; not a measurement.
{"formula": "Sr3Fe2ScO9", "space_group": "P-3m1", "property": "relaxed structure and formation energy", "method": {"name": "r²SCAN+U (U = 2.5 eV on Fe)", "program": "dft", "known_error": "On oxides and halides with a U in our tests, it missed measured formation enthalpies by 0.03 eV per atom and volumes by 1% on average. Its competing phases and elements may have used any of our builds. Put on one zero, their energies agreed within 0.13 meV per atom in nine of ten, but about one magnetic run in fifty ended in another state."}, "notes": ["A learned potential took the relaxation's first steps, and DFT finished it. No distortion of lower symmetry was looked for, except any that an order of spins or orbitals brings, so the crystal may be unstable against one.", "The hull is built from a list of measured and predicted phases of these elements, in the same method. Most of those were relaxed by a learned potential and then loosely by DFT, which in a few left the potential's cell as it was.", "The energies of the metals with a U, and of O₂, F₂ and Cl₂, each have a shift that is fitted to measured formation enthalpies.", "The states at the Fermi level are averaged over about 0.1 eV.", "A label such as Sr1 counts that element's sites, in the structure's order.", "Our list of phases has no other structure of this formula, so none was compared.", "r²SCAN+U can choose the wrong magnetic order, or give one to a crystal that really has none."], "caution": "Some of these results are doubtful; see the notes after them.", "structure": {"cell": {"a": 5.511, "c": 6.757}, "sites": [["Sr", "1a", 0, 0, 0], ["Sr", "2d", "1/3", "2/3", 0.3266], ["Fe", "2d", "1/3", "2/3", 0.8346], ["Sc", "1b", 0, 0, 0.5], ["O", "3e", 0.5, 0, 0], ["O", "6i", 0.1734, 0.8266, 0.678]], "relaxed_in": "r²SCAN+U (U = 2.5 eV on Fe)", "before_relaxation": {"source": "a calculated one from the Alexandria database", "space_group": "P-3m1", "cell": {"a": 5.614, "c": 6.864}, "sites": [["Sr", "1a", 0, 0, 0], ["Sr", "2d", "1/3", "2/3", 0.3289], ["Fe", "2d", "1/3", "2/3", 0.8352], ["Sc", "1b", 0, 0, 0.5], ["O", "3e", 0.5, 0, 0], ["O", "6i", 0.172, 0.828, 0.676]]}}, "values": {"formation_energy_eV_per_atom": -2.56, "energy_above_hull_meV_per_atom": 25, "band_gap_eV": 0.0, "states_at_fermi_level_per_eV_per_atom": 0.16, "unenhanced_sommerfeld_coefficient_mJ_per_K2_per_mol_of_atoms": 0.38, "density_g_per_cm3": 5.26, "volume_Å3_per_atom": 11.85, "magnetic_order": "ferromagnetic", "kind_of_order_is_decided_in_this_method": true, "net_moment_μB_per_formula_unit": 7.01, "dimensions_of_bonding": 3, "is_polar": false, "nearest_neighbours_Å": {"Fe–O": 1.86, "Sc–O": 2.05, "Sr–O": 2.72}, "neighbours": {"Sr1": "12 O (6 at 2.73 and 6 at 2.76 Å) [SrO₁₂ cuboctahedron]", "Sr2": "12 O (3 at 2.72, 6 at 2.76 and 3 at 2.82 Å) [SrO₁₂ cuboctahedron]", "Fe": "6 O (3 at 1.86 and 3 at 1.94 Å) [FeO₆ octahedron]", "Sc": "6 O at 2.05 Å [ScO₆ octahedron]", "O1": "2 Fe at 1.94 Å (180° apart) and 4 Sr (2 at 2.72 and 2 at 2.76 Å)", "O2": "1 Fe at 1.86 Å, 1 Sc at 2.05 Å (Fe–O–Sc 179°) and 4 Sr (1 at 2.73, 2 at 2.76 and 1 at 2.82 Å)"}, "shortest_distances_of_other_pairs_Å": {"Sr–Fe": 3.32, "Sr–Sc": 3.38, "Sr–Sr": 3.87, "Fe–Fe": 3.89, "Fe–Sc": 3.9}, "lowest_mixture_of_other_formulas": [{"formula": "Sr4Fe3O10", "space_group": "I4/mmm", "share_of_atoms": 0.567, "formation_energy_eV_per_atom": -2.356, "structure_is_from": "Alexandria"}, {"formula": "Sc2O3", "space_group": "Ia-3", "share_of_atoms": 0.167, "formation_energy_eV_per_atom": -3.946, "structure_is_from": "the Materials Project"}, {"formula": "SrFeO3", "space_group": "Pm-3m", "share_of_atoms": 0.167, "formation_energy_eV_per_atom": -2.236, "structure_is_from": "the Materials Project"}, {"formula": "SrO2", "space_group": "C2/c", "share_of_atoms": 0.1, "formation_energy_eV_per_atom": -2.196, "structure_is_from": "OQMD"}], "energy_above_that_mixture_meV_per_atom": 25}, "notes_on_the_results": {"notes": ["Through its 12 O, Sr1 shares faces with 6 Sr, 6 Fe and 2 Sc, and corners with 12 Sr. Through its 12 O, Sr2 shares faces with 6 Sr, 5 Fe and 3 Sc, and corners with 12 Sr. Through its 6 O, Fe shares faces with 8 Sr, and corners with 3 Fe (Fe–O–Fe 180°) and 3 Sc. Through its 6 O, Sc shares faces with 8 Sr, and corners with 6 Fe.", "The formation energy is relative to fcc Sr (ferromagnetic in r²SCAN, unlike the real metal; the moments lower that metal by about 8 meV per Sr atom), Fe's fitted energy, hcp Sc (ferromagnetic in r²SCAN, unlike the real metal; the moments lower that metal by about 40 meV per Sc atom) and O₂'s fitted energy.", "The SrO₂ in the mixture lies 9 meV per atom below a measured form, which is in space group I4/mmm (COD 1010114).", "The Fe ions lie on a symmetry axis and, by a rough count from the net moment, may have their d level partly filled, and no run started from a Jahn–Teller distortion that alternates from ion to ion. So r²SCAN+U could have missed a gap that needs such a distortion, or an order of the orbitals or charges.", "Occupations of the d shells' natural orbitals, out of 1 for each spin, with U = 2.5 eV on Fe: Fe, majority 0.99 × 3, 0.80 × 2 and minority 0.35 × 2, 0.18 × 3.", "The electrons with a U may settle in several states, and this is the lowest that a search found in this cell.", "The crystal comes out as a metal with its U, which suits insulators: a U favours moments, and an order of charges or orbitals that would open a gap can be missed."]}, "run_times": {"relaxation_and_ground_state": ["The learned potential PET-OMat, first guess at the structure, which DFT may not use (15 atoms): 9 s on 4 vCPUs (Intel Xeon).", "r²SCAN+U single point, 16 runs (15 atoms): from 7 s (36 k-points, spin-polarised, light settings) to 36 s (4×4×4 k-mesh, spin-polarised) on 4 vCPUs (AMD EPYC), summing to 5.1 min.", "r²SCAN+U single point, 12 runs (spin-polarised): from 11 s (30 atoms, 72 k-points, light settings) to 3.5 min (60 atoms, 288 k-points) on 16 vCPUs, summing to 8.4 min.", "r²SCAN+U search for the lowest filling of the orbitals, 2 runs (15 atoms, 18 k-points, spin-polarised, light settings): 9 to 90 s each on 4 vCPUs (AMD EPYC).", "r²SCAN+U relaxation, 4 runs (spin-polarised): from 23 s (15 atoms, 288 k-points, 6 steps) to 86 s (60 atoms, 80 k-points, 6 steps) on 16 vCPUs (AMD EPYC), summing to 3.8 min.", "r²SCAN+U single point with band energies, 2 runs (15 atoms, 1,152 k-points, spin-polarised): 23 s (bands at 17 k-points) and 32 s (bands at 131 k-points) on 16 vCPUs (AMD EPYC).", "Together these used 4.0 vCPU-hours."]}}